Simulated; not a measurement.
{"series": "On oxides, a metal atom takes 1 Me₂amd", "what_changes": "the surface", "about": "These values are gathered from the members' own records, and the series may have further members that aren't given here. A pair of members is compared in the methods that have both. The methods disagree on it if two put it in opposite orders, each by more than any stated margin, and it's otherwise too close to tell if one is within that margin. Signs are counted likewise. A percentage is null where the mean size is within the margin. Agreement between methods doesn't show that they're right.", "quantities": [{"quantity": "the energy to take up the last ligand from its acid, in eV", "methods_and_checks": ["A model of a step in thermal atomic layer etching. Materials and reagents are varied systematically, so this pair needn't be a known or workable etch. Each value is the energy of its equation's right side less the left, so a large positive one is a very unfavourable step. What isn't in square brackets is a gas. Each gas is the one written molecule, though some would condense or form dimers, as those of Al and Ga do strongly. Plane-wave PAW DFT, with no zero-point terms. Learned potentials proposed the structures, r²SCAN+rVV10 converged them, and any other method is a single point on those. RPBE has no dispersion term, so can put a state that dispersion binds, as it does a large adsorbed molecule, far too high. This sort missed our check against whether acetylacetone etches oxide powders continuously, a little or not at all, which tests only an order. Over 9 cases, the energy of an atom's whole removal from one flat face in r²SCAN+rVV10 put 7 of 20 like pairs (35%) in the measured order, where the mark was 75% and chance gives 50%. So these energies alone don't tell which oxides an acid etches. No other acid was tested. Split afterwards, 4 of 6 pairs of one valence were right, but only 3 of the other 14. The likely reason is that these energies lack the entropy of the gas that is used up, and so favour a metal that takes more ligands. With two or more ligands on the atom, one search alone can miss a far lower form. "], "members": [{"member": "amorphous SiO₂ with 1.4 free OH per nm²", "note": "[surface] + H(Me₂amd) → [Si with 1 Me₂amd, 1 H]. Me₂amd is N,N'-dimethylacetamidinate. The reacting Si is in a strained three-membered ring, so it's probably more reactive than most of a silica surface. The whole face can rebuild to a lower form. Its own record lists a doubt.", "r²SCAN+rVV10": -1.87, "HSE06-D3(BJ)": -1.97, "rev-vdW-DF2": -1.6, "RPBE": 0.01, "ωB97M-V": -1.84}, {"member": "bare CoO(100)", "note": "[surface] + H(Me₂amd) → [Co with 1 Me₂amd, 1 H]. Me₂amd is N,N'-dimethylacetamidinate. HSE06-D3(BJ) and rev-vdW-DF2 are less sure here.", "r²SCAN+rVV10": -1.41, "HSE06-D3(BJ)": -1.26, "rev-vdW-DF2": -1.43, "RPBE": 0.04}, {"member": "bare CuO(111)", "note": "[surface] + H(Me₂amd) → [Cu with 1 Me₂amd, 1 H]. Me₂amd is N,N'-dimethylacetamidinate. RPBE and rev-vdW-DF2 are less sure here. Its own record lists a doubt.", "r²SCAN+rVV10": -2.39, "HSE06-D3(BJ)": -2.37, "rev-vdW-DF2": -1.77, "RPBE": -0.57}, {"member": "bare Cu₂O(111)", "note": "One of its states wasn't found as a sound minimum, though it may have one."}, {"member": "bare MgO(100)", "note": "[surface] + H(Me₂amd) → [Mg with 1 Me₂amd, 1 H]. Me₂amd is N,N'-dimethylacetamidinate. By a learned potential, the surface with 1 Me₂amd on its Mg atom and 1 H on its O atoms is metastable by about 0.2 eV.", "r²SCAN+rVV10": -0.93, "HSE06-D3(BJ)": -1.1, "rev-vdW-DF2": -0.69, "RPBE": 0.27, "ωB97M-V": -0.87}, {"member": "bare NiO(100)", "note": "[surface] + H(Me₂amd) → [Ni with 1 Me₂amd, 1 H]. Me₂amd is N,N'-dimethylacetamidinate. HSE06-D3(BJ) is less sure here.", "r²SCAN+rVV10": -1.38, "HSE06-D3(BJ)": -1.27, "rev-vdW-DF2": -1.21, "RPBE": 0.19, "ωB97M-V": -1.22}, {"member": "bare amorphous Al₂O₃", "note": "[surface] + H(Me₂amd) → [Al with 1 Me₂amd, 1 H]. Me₂amd is N,N'-dimethylacetamidinate. Its own record lists a doubt.", "r²SCAN+rVV10": -2.81, "HSE06-D3(BJ)": -2.73, "rev-vdW-DF2": -2.77, "RPBE": -2.11, "ωB97M-V": -2.83}, {"member": "bare amorphous HfO₂", "note": "[surface] + H(Me₂amd) → [Hf with 1 Me₂amd, 1 H]. Me₂amd is N,N'-dimethylacetamidinate. Its own record lists a doubt.", "r²SCAN+rVV10": -2.68, "HSE06-D3(BJ)": -2.75, "rev-vdW-DF2": -2.28, "RPBE": -0.79, "ωB97M-V": -2.8}, {"member": "bare anatase TiO₂(101)", "note": "[surface] + H(Me₂amd) → [Ti with 1 Me₂amd, 1 H]. Me₂amd is N,N'-dimethylacetamidinate. By a learned potential, the surface with 1 Me₂amd on its Ti atom and 1 H on its O atoms is metastable by about 0.5 eV.", "r²SCAN+rVV10": -1.12, "HSE06-D3(BJ)": -1.15, "rev-vdW-DF2": -0.84, "RPBE": 0.62, "ωB97M-V": -1.1}, {"member": "bare bixbyite In₂O₃(111)", "note": "[surface] + H(Me₂amd) → [In with 1 Me₂amd, 1 H]. Me₂amd is N,N'-dimethylacetamidinate. By a learned potential, the surface with 1 Me₂amd on its In atom and 1 H on its O atoms is metastable by about 0.2 eV.", "r²SCAN+rVV10": -1.92, "HSE06-D3(BJ)": -1.89, "rev-vdW-DF2": -1.49, "RPBE": -0.19}, {"member": "bare bixbyite Sc₂O₃(111)", "note": "[surface] + H(Me₂amd) → [Sc with 1 Me₂amd, 1 H]. Me₂amd is N,N'-dimethylacetamidinate. By a learned potential, the surface with 1 Me₂amd on its Sc atom and 1 H on its O atoms is metastable by about 0.3 eV.", "r²SCAN+rVV10": -1.77, "HSE06-D3(BJ)": -1.88, "rev-vdW-DF2": -1.48, "RPBE": -0.26, "ωB97M-V": -1.89}, {"member": "bare bixbyite Y₂O₃(111)", "note": "[surface] + H(Me₂amd) → [Y with 1 Me₂amd, 1 H]. Me₂amd is N,N'-dimethylacetamidinate. By a learned potential, the surface with 1 Me₂amd on its Y atom and 1 H on its O atoms is metastable by about 0.4 eV.", "r²SCAN+rVV10": -2.13, "HSE06-D3(BJ)": -2.17, "rev-vdW-DF2": -1.82, "RPBE": -0.61, "ωB97M-V": -2.24}, {"member": "bare monoclinic HfO₂(-111)", "note": "[surface] + H(Me₂amd) → [Hf with 1 Me₂amd, 1 H]. Me₂amd is N,N'-dimethylacetamidinate.", "r²SCAN+rVV10": -2.32, "HSE06-D3(BJ)": -2.35, "rev-vdW-DF2": -1.94, "RPBE": -0.49, "ωB97M-V": -2.41}, {"member": "bare monoclinic ZrO₂(-111)", "note": "[surface] + H(Me₂amd) → [Zr with 1 Me₂amd, 1 H]. Me₂amd is N,N'-dimethylacetamidinate.", "r²SCAN+rVV10": -2.08, "HSE06-D3(BJ)": -2.11, "rev-vdW-DF2": -1.75, "RPBE": -0.23, "ωB97M-V": -2.23}, {"member": "bare rutile SnO₂(110)", "note": "[surface] + H(Me₂amd) → [Sn with 1 Me₂amd, 1 H]. Me₂amd is N,N'-dimethylacetamidinate. By a learned potential, the surface with 1 Me₂amd on its Sn atom and 1 H on its O atoms is metastable by about 1.0 eV. Its own record lists a doubt.", "r²SCAN+rVV10": -3.48, "HSE06-D3(BJ)": -3.46, "rev-vdW-DF2": -2.95, "RPBE": -1.35}, {"member": "bare rutile TiO₂(110)", "note": "[surface] + H(Me₂amd) → [Ti with 1 Me₂amd, 1 H]. Me₂amd is N,N'-dimethylacetamidinate. Its own record lists a doubt.", "r²SCAN+rVV10": -2.31, "HSE06-D3(BJ)": -2.39, "rev-vdW-DF2": -2.0, "RPBE": -0.31, "ωB97M-V": -2.4}, {"member": "bare wurtzite ZnO(10-10)", "note": "[surface] + H(Me₂amd) → [Zn with 1 Me₂amd, 1 H]. Me₂amd is N,N'-dimethylacetamidinate.", "r²SCAN+rVV10": -2.41, "HSE06-D3(BJ)": -2.35, "rev-vdW-DF2": -2.13, "RPBE": -1.06}, {"member": "bare α-Al₂O₃(0001)", "note": "[surface] + H(Me₂amd) → [Al with 1 Me₂amd, 1 H]. Me₂amd is N,N'-dimethylacetamidinate. By a learned potential, the surface with 1 Me₂amd on its Al atom and 1 H on its O atoms is metastable by about 0.2 eV.", "r²SCAN+rVV10": -2.51, "HSE06-D3(BJ)": -2.55, "rev-vdW-DF2": -2.29, "RPBE": -1.49, "ωB97M-V": -2.44}, {"member": "bare β-Ga₂O₃(010)", "note": "[surface] + H(Me₂amd) → [Ga with 1 Me₂amd, 1 H]. With 1 Me₂amd, 1 of the surface's own O has changed site. That state's energy includes this, on which the methods can differ much. Me₂amd is N,N'-dimethylacetamidinate. The whole face can rebuild to a lower form.", "r²SCAN+rVV10": -4.06, "HSE06-D3(BJ)": -4.14, "rev-vdW-DF2": -3.66, "RPBE": -2.7, "ωB97M-V": -4.04}], "agreement": {"margin": 0.03, "all methods but RPBE": {"on_each_member's_sign": {"agree": 18, "disagree": 0}, "on_each_pair's_order": {"agree": 137, "disagree": 6, "too_close_to_tell": 10}}, "all methods": {"on_each_member's_sign": {"agree": 13, "disagree": 4, "too_close_to_tell": 1}, "on_each_pair's_order": {"agree": 129, "disagree": 15, "too_close_to_tell": 9}}, "HSE06-D3(BJ) against r²SCAN+rVV10": {"on_each_member's_sign": {"agree": 18, "disagree": 0}, "on_each_pair's_order": {"agree": 143, "disagree": 2, "too_close_to_tell": 8}, "mean_difference": -0.0172, "mean_absolute_difference_as_percent_of_the_mean_size": 3.2, "mean_absolute_difference_in_changes_between_members_as_percent_of_their_mean_size": 10.8}, "rev-vdW-DF2 against r²SCAN+rVV10": {"on_each_member's_sign": {"agree": 18, "disagree": 0}, "on_each_pair's_order": {"agree": 143, "disagree": 4, "too_close_to_tell": 6}, "mean_difference": 0.304, "mean_absolute_difference_as_percent_of_the_mean_size": 13.9, "mean_absolute_difference_in_changes_between_members_as_percent_of_their_mean_size": 19.4}, "ωB97M-V against r²SCAN+rVV10": {"on_each_member's_sign": {"agree": 13, "disagree": 0}, "on_each_pair's_order": {"agree": 73, "disagree": 1, "too_close_to_tell": 4}, "mean_difference": -0.0262, "mean_absolute_difference_as_percent_of_the_mean_size": 3.8, "mean_absolute_difference_in_changes_between_members_as_percent_of_their_mean_size": 12.0}, "RPBE against r²SCAN+rVV10": {"on_each_member's_sign": {"agree": 13, "disagree": 4, "too_close_to_tell": 1}, "on_each_pair's_order": {"agree": 138, "disagree": 10, "too_close_to_tell": 5}, "mean_difference": 1.59, "mean_absolute_difference_as_percent_of_the_mean_size": 72.1, "mean_absolute_difference_in_changes_between_members_as_percent_of_their_mean_size": 46.9}}}]}